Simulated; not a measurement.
{"property": "adsorption energy", "adsorbate": "SiH3(NiPr2)", "adsorbate_name": "(diisopropylamino)silane", "adsorbate_formula": "C6H17NSi", "surface": "TiN(111), with a full layer of NH in the places of the next N", "series": ["Adsorption of the monoaminosilanes on TiN(111), with a full layer of NH in the places of the next N, changing the amino group", "Adsorption of SiH3(NiPr2) on NHx-ended nitrides, changing the nitride", "Adsorption of SiH3(NiPr2) on TiN(111), changing how the surface is ended"], "definition": "The energy of the slab with one adsorbate, less those of the relaxed clean slab and the free adsorbate, so that a negative one means binding. It has no zero-point, thermal or spin–orbit term.", "method": "Plane-wave PAW DFT, with a dipole correction and Gaussian smearing of 0.2 eV, extrapolated to none. r²SCAN+rVV10 relaxed the slabs at a cutoff of 570 eV with a shifted 2×2 mesh, and their energies are single points with a shifted 3×3 mesh. rev-vdW-DF2 and vdW-DF2 each relaxed the lowest structure and its references again, with no search of its own (so a looser form may be lower in it) and with the slab scaled to its own lattice, at 510 eV (570 for vdW-DF2). The free adsorbate is in a box, at Γ with 0.01 eV of smearing, relaxed from a conformer that the learned potential OrbMol chose. The DFT code's cutoffs are the middle of a smooth edge, and its single points have its search for lower electronic states. The slab's runs have no spin.", "slab": "The slab was cut from the bulk crystal, with 7 atomic layers, of which 4 are Ti. The lowest 3 are held at the bulk's places. A held layer of O covers its back. Its cell has 48 Ti, 48 N, 12 H and 12 O, and one adsorbate on one side, which is 1.08 per nm².", "search": "The learned potential PET-MAD with D3 and another learned potential proposed poses from 240 starts and 48 further moves. DFT took a few steps in 10 trials, and went on to relax 3. The search was for the whole molecule, and didn't look for its reactions, whose products may lie much lower. Starts were put in contact, so a barrier may lie between the gas and a structure here.", "known_errors": "This sort of face wasn't checked against measurements. On others r²SCAN+rVV10 mostly bound small adsorbates too strongly, with mean errors of 23% for atoms, radicals and CO on bare metals, 31% for other molecules there and 41% on bare conducting compounds. Against the RPA on its own structures, on Cu, Ru, Mo and TiN, r²SCAN+rVV10 bound molecules more strongly by 0.42 eV on average (44%, in 38 cases), and atoms and radicals by 0.45 eV (12%, in 17). rev-vdW-DF2 did so by 21% and 13%. In 70 random cases, two searches that were at least as thorough as this one differed by over 0.05 eV in five (by up to 1.2 eV, or about 50%), and in a sixth only one of them found a minimum with the molecule whole. So a lower structure is missed in a few per cent or more. In 25 cases, 1.3 to 2 times the area moved the energy by 0.02 eV on average (1%), and 0.19 at most. On ten metallic faces two more held layers moved CO's and O's energies by 0.06 eV on average (2%), and by 0.13 at most.", "notes": ["The full, ordered layer is an idealised ending."], "adsorption_energy_eV": {"r²SCAN+rVV10": -0.65, "rev-vdW-DF2": -0.55, "vdW-DF2": -0.57}, "agreement": "The 3 functionals agree on the sign. They span 0.10 eV, or 15% of r²SCAN+rVV10's value.", "log10_of_the_desorption_rate_per_s": {"about": "Only an estimate, which takes the binding energy for the barrier. Its prefactor of 1e16 per second is assumed, and could be off by two or three powers of ten. Each 0.1 eV of error in the energy is about another, and r²SCAN+rVV10 mostly binds too strongly, so the true rate is probably higher, and may lie outside the range. A reaction may come first.", "150 °C": {"r²SCAN+rVV10": 8, "range_over_the_functionals": [8, 9]}, "300 °C": {"r²SCAN+rVV10": 10, "range_over_the_functionals": [10, 11]}}, "in_r²SCAN+rVV10": {"geometry": {"about": "A bond here is a distance within 0.4 Å of the sum of two covalent radii, or 0.3 Å with H.", "binding": "No atom of it is within bonding distance of the surface, and it has no ordinary hydrogen bond.", "pair_that_comes_nearest_to_a_bond_ang": {"adsorbate H to surface H": 2.08}, "height_of_its_lowest_C_over_the_outermost_N_ang": 3.32, "largest_move_in_the_slab_but_for_H_ang": {"Ti": 0.02}, "shortest_distance_to_its_periodic_images_ang": 4.96}, "parts_of_the_energy_eV": {"straining_the_slab": 0.01, "straining_the_adsorbate": 0.0, "between_its_periodic_images_without_the_slab": -0.01, "joining_the_two_in_those_shapes": -0.65}, "rVV10's_term_within_the_whole_eV": -0.49, "bader_charges_e": {"net_on_the_adsorbate's_atoms": -0.01}, "dipole_of_the_free_adsorbate_debye": 1.41, "work_function_clean_and_covered_eV": [2.49, 2.99], "other_relaxed_structures": [{"binding": "No atom of it is within bonding distance of the surface, and it has no ordinary hydrogen bond.", "energy_from_the_same_zero_eV": -0.61}], "structure": {"about": "In Å, from the slab's nearest atom, with z along the outward normal.", "cell_ang": [[10.347, 0.0, 0.0], [-5.174, 8.961, 0.0], [0.0, 0.0, 31.0]], "adsorbate": ["Si -1.72 -2.04 5.10", "H -3.01 -1.35 5.41", "H -0.63 -1.08 5.41", "H -1.64 -3.22 6.00", "C -1.34 -4.79 2.33", "C -2.26 -3.83 3.09", "C -3.55 -3.54 2.31", "N -1.56 -2.60 3.48", "C -1.06 -1.74 2.40", "C -1.73 -0.37 2.39", "C 0.46 -1.62 2.45", "H -1.00 -4.35 1.39", "H -0.47 -5.03 2.94", "H -1.87 -5.71 2.09", "H -2.55 -4.32 4.02", "H -3.34 -3.04 1.37", "H -4.22 -2.91 2.90", "H -4.08 -4.47 2.07", "H -1.32 -2.23 1.45", "H -1.49 0.19 3.30", "H -2.82 -0.47 2.34", "H -1.40 0.23 1.54", "H 0.93 -2.61 2.41", "H 0.84 -1.03 1.60", "H 0.78 -1.13 3.37"], "nearest_atoms_of_the_slab": ["H 0.00 0.00 0.00", "H -2.65 -1.43 0.01", "H 0.07 -2.99 0.01", "H -2.64 -4.57 0.00", "H -5.23 -3.02 0.01", "H -2.64 1.49 0.01", "H -0.02 -6.02 0.01", "H 2.58 -1.53 0.01", "H -5.21 -5.99 0.01", "H -2.60 -7.50 0.01", "N -2.61 -1.50 -1.00", "N -2.61 -4.50 -1.01", "N -0.01 -3.00 -1.00", "N -0.02 -0.01 -1.01", "N -5.20 -3.00 -1.01", "N -0.02 -5.99 -1.00", "N -2.60 1.48 -1.00", "N 2.57 -1.51 -1.00", "H -5.20 -0.02 0.01", "H 2.56 -4.51 0.01", "N -5.19 -5.99 -1.00", "Ti -1.74 -3.00 -2.05", "N -2.60 -7.48 -1.00", "Ti -1.74 -0.01 -2.08", "Ti 0.85 -1.50 -2.08", "Ti -4.33 -4.49 -2.08", "Ti -4.33 -1.51 -2.08"]}}, "as_the_other_functionals_relaxed_it": {"rev-vdW-DF2": {"lattice_longer_by_percent": 0.1, "distance_from_its_H_to_H_ang": 2.13}, "vdW-DF2": {"lattice_longer_by_percent": 2.5, "distance_from_its_H_to_H_ang": 2.23}}, "orbital_levels_from_the_vacuum_eV": {"about": "An empty level within 1.2 eV of the vacuum is left out.", "r²SCAN+rVV10": {"free_adsorbate": {"highest_filled": -5.15}}}, "runs_below": "They are those on the slab with its adsorbate, and any that ran out of memory. The references' had like inputs, and are left out with their warnings. The first steps were stopped after six on purpose, which the DFT code can call a failure.", "run_times": ["relaxations with a learned potential, and not DFT (145 atoms): 46 s on one shared H100.", "search for poses with the learned potential PET-MAD-S 1.6.0 and D3 (145 atoms): 2,198 s on 16 vCPUs (AMD EPYC).", "r²SCAN+rVV10 first steps from several poses in the DFT code, 3 runs (145 atoms): 703 to 1,450 s each on 8 vCPUs (AMD EPYC).", "r²SCAN+rVV10 relaxation, 3 runs (145 atoms): 128 to 453 s each on 8 vCPUs (AMD EPYC).", "run in the DFT code that needed more memory, 2 runs: 398 to 1,012 s each on 8 vCPUs (AMD EPYC).", "r²SCAN+rVV10 single point (145 atoms): 579 s on 16 vCPUs (AMD EPYC).", "r²SCAN+rVV10 single point, 2 runs (145 atoms): 788 to 791 s each on 8 vCPUs (AMD EPYC).", "rev-vdW-DF2 relaxation (145 atoms): 373 s on 8 vCPUs (AMD EPYC).", "rev-vdW-DF2 single point (145 atoms): 141 s on 8 vCPUs (AMD EPYC).", "vdW-DF2 relaxation (145 atoms): 469 s on 8 vCPUs (AMD EPYC).", "vdW-DF2 single point (145 atoms): 108 s on 16 vCPUs (AMD EPYC)."]}